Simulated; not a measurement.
{"formula": "AuZn", "space_group": "P2_13", "property": "Mössbauer parameters", "of": {"nucleus": "197Au"}, "method": {"name": "r²SCAN", "program": "dft", "known_error": "Those of linear gold(I) were 11 to 38% too small, and those of square-planar gold(III) up to 1.9 mm/s off, most of all where the measured one is near zero."}, "notes": ["Spin–orbit coupling is left out, which can move the gradients at and beside Au. In our tests it moved some heavy elements' by next to nothing, and Bi's in Bi₂Se₃ by over half."], "structure": {"cell": {"a": 5.026}, "sites": [["Au", "4a", 0.3482, 0.3482, 0.3482], ["Zn", "4a", 0.6538, 0.6538, 0.6538]], "relaxed_in": "r²SCAN", "starting_structure": "a calculated one from the Alexandria database"}, "values": {"sites": {"Au": {"isomer_shift_mm_per_s": null, "quadrupole_splitting_mm_per_s": -0.53, "Vzz_1e21_V_per_m2": -5.02, "asymmetry": 0, "Vzz_axis": "along ⟨111⟩ (towards a neighbouring Zn)"}}}, "ground_state": {"method": "r²SCAN", "program": "dft", "energy_above_hull_meV_per_atom": 0, "magnetic_order": "none"}, "notes_on_the_results": {"notes": ["The parameters are for atoms at rest. Velocities are for the γ ray of 77.3 keV. The splitting has the sign of eQVzz, for the ground level's tabulated quadrupole moment Q of +547 mb (Stone, IAEA, INDC(NDS)-0833, 2021).", "At Au the isomer shift comes out as +1.78 mm/s.", "By Löwdin's projections in the DFT code, Au's d orbitals hold 9.78 electrons, and dxy + dx²−y² − (dxz + dyz)/2 − dz² is +0.01, with z along the axis of Vzz. These counts move charge from anions to cations, so they compare only between sites with like neighbours, and to about 0.03 electron. A positive imbalance makes Vzz more positive, but uneven p orbitals, which aren't counted, often outweigh it.", "The isomer shift is against a source in Pt, from the density at the nucleus by a straight line that is fitted to the measured shifts of 12 sites. It misses those by nearly a fifth of their range, so the shift isn't given as a value."]}, "run_times": {"this_property": ["r²SCAN single point with electric field gradients (8 atoms, 3,456 k-points): 51 s on 4 vCPUs (Intel Xeon).", "r²SCAN single point with electric field gradients on a coarser k-mesh as a check (8 atoms, 1,458 k-points): 56 s on 4 vCPUs (Intel Xeon).", "r²SCAN single point (8 atoms, 686 k-points): 24 s on 4 vCPUs (AMD EPYC).", "Together these used 8.7 vCPU-minutes."]}}